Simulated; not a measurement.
{"formula": "SnTe", "space_group": "Fm-3m", "property": "the electronic and static permittivities, Born charges and optical vibrations at Γ", "method": {"name": "the dielectric response, starting from the crystal as relaxed in PBE0", "program": "our DFT code", "as_run": ["Our DFT code calculated the response to a field and the vibrations at Γ by perturbation theory in PBE0, for the relaxed crystal."], "in_general": "Perturbation theory gives the electronic permittivity and, except in most magnets, the Born charges. Where it can't take the ground state's functional, another stands in. Harmonic vibrations give the ions' part. Against measurements, r²SCAN's electronic permittivity was typically 5% off (HSE06's 2%), at worst 31% high or 66% low, and the top frequency 3%. Across 120 crystals, r²SCAN's static permittivity was typically 4% off below 20, and 21% above. Our DFT code gives the electrons' response and force constants. A repeat uses VASP. Our own scripts take slopes where runs give only forces or Berry phases, impose symmetry and sum rules, find the modes, and apply Gonze and Lee's formulas."}, "notes": ["Our DFT code calculated the response to a field and the vibrations at Γ by perturbation theory in PBE0, for the relaxed crystal."], "caution": "Some of these results are doubtful; see the notes after them.", "structure": {"cell": {"a": 6.37}, "sites": [["Sn", "4a", 0, 0, 0], ["Te", "4b", 0.5, 0.5, 0.5]], "relaxed_in": "PBE0", "starting_structure": "a measured one from the Crystallography Open Database"}, "values": {"electronic_permittivity": null, "static_permittivity": null, "refractive_index": null, "birefringence": null, "lowest_optical_vibration_at_Γ_in_cm⁻¹": null, "highest_vibration_at_Γ_without_the_longitudinal_shift_in_cm⁻¹": null, "highest_vibration_at_Γ_with_the_longitudinal_shift_in_cm⁻¹": null}, "notes_on_the_results": {"notes": ["This tool's values are printed only as calculated, and are too unsure to count as results. The response to a field didn't converge with the k-points of our usual mesh, nor with those of a finer one.", "Electronic permittivity ε∞, with the ions held: 35.06. Well below the gap and above the vibrations, the mean gives a refractive index of 5.921.", "Born charges in e, as means over directions: Sn +7.38, Te −7.38.", "The static permittivity is too unsure to count as a result. A vibration at Γ is imaginary, at 65i cm⁻¹, so in PBE0 the crystal would distort, unless zero-point motion or heat holds it. The ions' response holds only at a minimum. Moving the atoms along the vibration at 65i cm⁻¹ would lower the space group to I4mm, R3m or Imm2, or further, depending on how its components are combined. From the electrons and the real vibrations alone, the static permittivity would be 35.1.", "Optical vibrations at Γ, without the longitudinal shift, in cm⁻¹: 65i* (×3). Those marked * are infrared-active. With the field that a long polar wave brings, the highest frequency in any direction is 123 cm⁻¹."], "on_the_method": {"caveats": ["This tool's values are printed only as calculated, and are too unsure to count as results.", "The static permittivity is too unsure to count as a result. A vibration at Γ is imaginary, at 65i cm⁻¹, so in PBE0 the crystal would distort, unless zero-point motion or heat holds it."]}}, "run_times": {"this_calculation": ["Our DFT code, PBE0 DFPT Γ-point phonons with their ground state (2 atoms, 8×8×8 k-mesh): 40 s on 32 vCPUs (AMD EPYC).", "Our DFT code, PBE0 single point (2 atoms, 5×5×5 k-mesh): 5 s on 16 vCPUs (Intel Xeon).", "Our DFT code, PBE0 DFPT permittivity and Born charges with their ground state (2 atoms, 5×5×5 k-mesh): 12 s on 16 vCPUs (Intel Xeon).", "Our DFT code, PBE0 DFPT permittivity and Born charges with their ground state (2 atoms, 8×8×8 k-mesh): 36 s on 32 vCPUs (Intel Xeon).", "Together these used 45 vCPU-minutes."]}}